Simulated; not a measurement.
{"series": "The hops that limit the travel of guests between the sites in zinc-blende GaAs, at the charge +3", "what_changes": "the guest", "about": "These values are gathered from the members' own records, and the series may have further members that aren't given here. A pair of members is compared in the methods that have both. The methods disagree on it if two put it in opposite orders, each by more than any stated margin, and it's otherwise too close to tell if one is within that margin. Signs are counted likewise. A percentage is null where the mean size is within the margin. Agreement between methods doesn't show that they're right.", "quantities": [{"quantity": "the migration volume, in Å³", "methods_and_checks": ["Plane-wave PAW DFT, from supercells' stresses, with each method on its own lattice. This kind missed its check against measurements. The main methods missed five measured migration volumes, all small, by 93% of their mean size on average. Only one was in a host with a gap, germanium, where r²SCAN has the right sign but over twice the size. No saddle's anisotropy was checked. A migration volume can depend on the supercell's size, mostly in oxides and Ge. In r²SCAN a larger supercell changed 13 of 77 migration volumes by over 10% and 0.5 Å³, with a median of 19% among those. Ten of them were among the 32 in oxides, and two among the five in Ge."], "members": [{"member": "an interstitial Al", "r²SCAN": 0.4, "HSE06": 0.1, "PBEsol": 1.6}, {"member": "an interstitial La", "r²SCAN": 3.5, "HSE06": 4.8, "PBEsol": 4.1}], "agreement": {"margin": 0.7, "all methods": {"on_each_member's_sign": {"agree": 1, "disagree": 0, "too_close_to_tell": 1}, "on_each_pair's_order": {"agree": 1, "disagree": 0}}, "HSE06 against r²SCAN": {"on_each_member's_sign": {"agree": 1, "disagree": 0, "too_close_to_tell": 1}, "on_each_pair's_order": {"agree": 1, "disagree": 0}, "mean_difference": 0.5, "mean_absolute_difference_as_percent_of_the_mean_size": 41.0, "mean_absolute_difference_in_changes_between_members_as_percent_of_their_mean_size": 51.6}, "PBEsol against r²SCAN": {"on_each_member's_sign": {"agree": 1, "disagree": 0, "too_close_to_tell": 1}, "on_each_pair's_order": {"agree": 1, "disagree": 0}, "mean_difference": 0.9, "mean_absolute_difference_as_percent_of_the_mean_size": 46.2, "mean_absolute_difference_in_changes_between_members_as_percent_of_their_mean_size": 19.4}}}]}